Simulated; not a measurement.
{"step": "H2* + I* → HI* + H*", "face": "Mo₅Si₃(110)", "about": "Part of a network of reactions for the thermal atomic layer deposition of Mo5Si3 on itself. The slab was cut from the crystal at rev-vdW-DF2's lattice (a = 9.661, c = 4.905 Å), and is 6.8 Å thick, with its lowest 39% of atoms held and Si outermost. In rev-vdW-DF2 it had the lowest surface energy of 18 endings of 3 low-index faces that aren't polar, each in its smallest cell, at chemical potentials midway between those of the film's equilibria with its two neighbouring solids. In rev-vdW-DF2's tests of this slab with Cl, CO and an adatom, a finer k-mesh than the energies' moved an energy of adsorption by up to 0.01 eV (0.7%), a wider cell (where the site was the same) by 0.010 eV (0.5%), and more held layers by 0.11 eV (5.8%), where the percentages are of those energies' mean size.", "method": "Plane-wave PAW DFT in our DFT code. rev-vdW-DF2 made the structures and vibrations, from starts that learned potentials proposed, and r²SCAN+rVV10, optB88-vdW and RPBE are single points on those structures. optB88-vdW is close kin to rev-vdW-DF2, so their agreement shows little, and RPBE has no dispersion, so it binds large fragments too weakly. A star marks what is adsorbed. Each fragment is alone in its cell on a clean face, where a film that grows is crowded and rough. Energies are electronic, with no zero-point energy unless they say so. The slab is Mo30Si24, with its lowest 21 atoms held, in a cell of 1.01 nm² by 25 Å, with a dipole correction. Its k-mesh is 2×2 shifted for structures and 3×3 for energies, which are extrapolated from a Gaussian smearing of 0.2 eV. Each energy had a search for lower electronic states. rev-vdW-DF2's also tested for a magnet, and the other methods have spin only where it found one. Wavenumbers are with the slab held still, so by the reduced mass the stretch of a bond to one of its atoms is too low, by up to about half where that atom is much the lighter. Reactants and products are each at their lowest found, and apart, from runs that aren't among those timed here. For a metal complex that any cycle doses, a whole silane, H2, O2, O3 and N2O, that is only among the forms in which it lands from the gas. Atoms count as bonded within 1.22 times the sum of their covalent radii plus 0.1 Å, and hollows of different stacking aren't told apart.", "search": "The learned potential PET-MAD began 18 scans and 40 guesses with the bonds half made, and refined the lowest, which it also tried at 24 other places. Another learned potential climbed from 32 copies of the lowest tops. DFT tried 2 of the lowest paths, and a lower one may exist. Moves between sites and conformers are taken to be faster than the step. One calculator jumped between all these structures, which is the likely cause of any warning on its trajectory's energy.", "known_errors": ["Against 15 barriers of small molecules on Ru, Rh, Ir and NiAl, derived from measurements (three are those of functionals that match molecular beams, one of them RPBE), the mean absolute error was 0.41 eV (46% of the mean size) in rev-vdW-DF2, 0.50 (55%) in r²SCAN+rVV10, 0.35 (39%) in optB88-vdW and 0.16 (18%) in RPBE. On average rev-vdW-DF2 put the 7 from the gas 0.56 eV (77%) too low, the 5 splittings on the surface 0.29 eV (31%) too low and the 3 recombinations 0.28 eV (22%) too high. In rev-vdW-DF2, 29 differences between them of over 0.2 eV (0.87 on average) were 58% off, and 86% had the right sign. So rev-vdW-DF2 missed our pass mark (0.2 eV and 25%, with differences under 50% off and 85% right in sign). RPBE met it. Trends between faces are barely tested. No measured case had a halogen, a precursor or a large ligand, or was on Mo or a silicide.", "A random 162 steps were searched again on PET-MAD alone, about three times as hard and from another seed. In rev-vdW-DF2 its top was over 0.1 eV lower (about 14% of a typical barrier) in 24, and that much higher in 11. Only 10 of the lower ones were converged saddles that lead to the products, and those were at most 0.5 eV lower.", "As a test of the program alone, VASP made r²SCAN+rVV10 single points on the same structures for 1099 steps of smaller fragments without spin. Its barriers differed from our DFT code's by a mean 0.004 eV (0.6% of their mean size), and by at most 0.03."], "outcome": "The top is a saddle that was converged on DFT's forces, with a negative curvature along its mode. DFT relaxations from its two sides gave the structures before and after it. Those could stop at 0.05 eV/Å, so either may be a shelf and no true minimum.", "top_above_the_reactants_eV": {"rev-vdW-DF2": 1.4, "r²SCAN+rVV10": 1.4, "optB88-vdW": 1.47, "RPBE": 1.48, "range": "0.08 eV, 6% of their mean size (0.07 eV without RPBE)"}, "reaction_energy_eV": {"rev-vdW-DF2": 0.98, "r²SCAN+rVV10": 0.92, "optB88-vdW": 1.07, "RPBE": 1.12, "range": "0.20 eV, 20% of their mean size (0.15 eV without RPBE)", "signs": "agree"}, "rates": {"about": "By transition-state theory, at kT/h over the highest in free energy of the top and the two sides, with no tunnelling, diffusion or count of equivalent paths. Where two fragments meet, a constant is per site, and is to be multiplied by both coverages. The adsorbate's atoms vibrate harmonically on a rigid slab, with imaginary modes and those under 50 cm⁻¹ raised to that, which understates the entropy of what is loosely bound.", "°C": [200, 300, 400], "forward": {"rev-vdW-DF2_zero_point_change_to_the_top_eV": 0.0, "rev-vdW-DF2_prefactor_over_the_top_at_300_°C_per_s": "1.8e+10", "log10_rate_constant_per_s": {"rev-vdW-DF2": [-4.5, -2.1, -0.3], "r²SCAN+rVV10": [-4.5, -2.1, -0.3], "optB88-vdW": [-5.2, -2.6, -0.8], "RPBE": [-5.3, -2.8, -0.9], "range": [0.8, 0.7, 0.6], "range_without_RPBE": [0.7, 0.5, 0.5]}}, "backward": {"rev-vdW-DF2_zero_point_change_to_the_top_eV": -0.05, "rev-vdW-DF2_prefactor_over_the_top_at_300_°C_per_s": "9.4e+12", "log10_rate_constant_per_s": {"rev-vdW-DF2": [8.9, 9.6, 10.2], "r²SCAN+rVV10": [8.3, 9.1, 9.7], "optB88-vdW": [9.2, 9.9, 10.4], "RPBE": [9.5, 10.2, 10.6], "range": [1.2, 1.1, 0.9], "range_without_RPBE": [0.9, 0.8, 0.7]}}}, "in_rev-vdW-DF2": {"apart": {"H2*": "no bond to the slab", "I*": "I to 2 Mo", "H*": "H to 2 Mo", "HI*": "I to 2 Mo"}, "along_the_path": {"before": {"eV_against_the_top_on_the_structures_mesh": -1.37, "parting_H1–H2_Å": 0.75, "forming_H1–I3_Å": 3.77, "bonded": "I to 2 Mo"}, "top": {"eV_against_the_top_on_the_structures_mesh": 0.0, "parting_H1–H2_Å": 1.45, "forming_H1–I3_Å": 1.75, "bonded": "H to 1 Si; I to 1 Mo"}, "after": {"eV_against_the_top_on_the_structures_mesh": -0.03, "parting_H1–H2_Å": 2.12, "forming_H1–I3_Å": 1.69, "bonded": "H to 1 Si; I to 1 Mo"}}, "at_the_top": {"bonds_to_the_slab_Å": {"H2–Si(s)": [1.56], "I3–Mo(s)": [2.81]}, "own_bonds_Å": {"H1–I3": 1.75}, "bader_charge_e": -0.57, "bader_charges_e": {"H1": -0.01, "H2": -0.55, "I3": -0.02}, "work_function_eV": {"clean": 4.92, "with_it": 4.55}, "d_band_centre_of_the_bonded_atoms_when_clean_eV": -0.32, "largest_move_of_a_slab_atom_Å": 0.14, "wavenumbers_cm-1": "455i 38 64 104 384 626 739 1270 1730", "structure_Å": "H1 0.00 0.00 2.31; H2 0.53 1.17 1.62; I3 -0.58 -1.57 1.83; Si(s) 0.57 1.33 0.07; Mo(s) 0.04 -1.10 -0.87"}}, "run_times": ["a search for a fragment's poses with the learned potential PET-MAD (56 atoms): 132 s on 16 vCPUs (Intel Xeon).", "a search for a step's saddles with the learned potential PET-MAD (57 atoms): 802 s on 16 vCPUs (AMD EPYC).", "rev-vdW-DF2 search for a saddle and its ends in our DFT code, with the learned potential PET-MAD choosing the steps (57 atoms): 335 s on 16 vCPUs (AMD EPYC).", "rev-vdW-DF2 relaxation of a slab in our DFT code (54 atoms): 20 s on 16 vCPUs (AMD EPYC).", "rev-vdW-DF2 single point on a slab in our DFT code, with a search for lower electronic states, 3 runs (54 to 57 atoms): 17 to 131 s each on 16 vCPUs (AMD EPYC, Intel Xeon).", "r²SCAN+rVV10 single point on a slab in our DFT code, with a search for lower electronic states, 2 runs (54 to 57 atoms): 51 to 158 s each on 16 vCPUs (AMD EPYC).", "optB88-vdW single point on a slab in our DFT code, with a search for lower electronic states, 2 runs (54 to 57 atoms): 41 to 122 s each on 16 vCPUs (Intel Xeon).", "RPBE single point on a slab in our DFT code, with a search for lower electronic states, 2 runs (54 to 57 atoms): 41 to 44 s each on 16 vCPUs (Intel Xeon).", "searches for saddles and their ends with a learned potential, and not DFT (57 atoms): 18 s on one shared H100.", "rev-vdW-DF2 force constants of an adsorbate by finite differences in our DFT code (57 atoms): 484 s on 16 vCPUs (Intel Xeon)."]}